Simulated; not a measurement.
{"series": "MoO2Br* → MoOBr* + O*, on the clean faces of conductors", "what_changes": "the face", "about": "These values are gathered from the members' own records, and the series may have further members that aren't given here. A pair of members is compared in the methods that have both. The methods disagree on it if two put it in opposite orders, each by more than any stated margin, and it's otherwise too close to tell if one is within that margin. Signs are counted likewise. A percentage is null where the mean size is within the margin. Agreement between methods doesn't show that they're right.", "quantities": [{"quantity": "the reaction's energy, in eV", "methods_and_checks": ["Plane-wave PAW DFT. rev-vdW-DF2 made the structures and vibrations, from starts that learned potentials proposed, and r²SCAN+rVV10, optB88-vdW and RPBE are single points on those structures. optB88-vdW is close kin to rev-vdW-DF2, so their agreement shows little, and RPBE has no dispersion, so it binds large fragments too weakly. A star marks what is adsorbed. Each fragment is alone in its cell on a clean face, where a film that grows is crowded and rough. Energies are electronic, with no zero-point energy unless they say so. Against 9 binding energies of H, O and small molecules on Ru, Rh and Ir, derived from measurements, the mean absolute error was 0.33 eV (29% of the mean size) in rev-vdW-DF2, 0.49 (43%) in r²SCAN+rVV10, 0.33 (29%) in optB88-vdW and 0.29 (25%) in RPBE. In rev-vdW-DF2, all of them were too strong. RPBE's error is mostly that of NH₃ and two alkanes, which it binds too weakly or not at all. In rev-vdW-DF2, 7 differences between them of over 0.2 eV (0.61 on average) were 25% off, and 100% had the right sign. So rev-vdW-DF2 missed our pass mark (0.2 eV and 25%, with differences under 50% off and 85% right in sign). Trends between faces are barely tested. No measured case had a halogen, a precursor or a large ligand, or was on Mo or a compound. In all 26 whole reactions that were checked against tabulated enthalpies (of metal halides, carbonyls and RuO₄), all four methods put the way from the gaseous precursor to the film too far uphill, by a mean 1.6 to 1.9 eV a molecule (47% to 57% of the mean size). Their spread doesn't show this error, and how it's shared among the steps is unknown."], "members": [{"member": "Mo(110)", "rev-vdW-DF2": -0.65, "r²SCAN+rVV10": -0.63, "optB88-vdW": -0.65, "RPBE": -0.71}, {"member": "Mo(111)", "rev-vdW-DF2": 0.33, "r²SCAN+rVV10": 0.39, "optB88-vdW": 0.34, "RPBE": 0.41}, {"member": "Mo(321)", "rev-vdW-DF2": -0.38, "r²SCAN+rVV10": -0.49, "optB88-vdW": -0.36, "RPBE": -0.53}, {"member": "Mo₃Si(110)", "rev-vdW-DF2": 0.16, "r²SCAN+rVV10": 0.15, "optB88-vdW": 0.14, "RPBE": 0.07}, {"member": "Mo₅Si₃(110)", "rev-vdW-DF2": -0.38, "r²SCAN+rVV10": -0.42, "optB88-vdW": -0.39, "RPBE": -0.35}, {"member": "hexagonal MoSi₂(10-11)", "rev-vdW-DF2": -0.07, "r²SCAN+rVV10": -0.02, "optB88-vdW": -0.08, "RPBE": 0.03}, {"member": "tetragonal MoSi₂(110)", "rev-vdW-DF2": -0.22, "r²SCAN+rVV10": -0.4, "optB88-vdW": -0.24, "RPBE": -0.19}, {"member": "tetragonal MoSi₂(112)", "note": "MoO2Br* moves distant atoms of the slab by up to 0.41 Å, so its energy may include a change of the face itself.", "rev-vdW-DF2": -0.1, "r²SCAN+rVV10": -0.12, "optB88-vdW": -0.13, "RPBE": -0.02}, {"member": "β-Mo₂N(001)", "rev-vdW-DF2": 0.24, "r²SCAN+rVV10": 0.27, "optB88-vdW": 0.25, "RPBE": 0.41}], "agreement": {"margin": 0.05, "all methods but RPBE": {"on_each_member's_sign": {"agree": 8, "disagree": 0}, "on_each_pair's_order": {"agree": 33, "disagree": 0, "too_close_to_tell": 3}}, "all methods": {"on_each_member's_sign": {"agree": 7, "disagree": 0, "too_close_to_tell": 2}, "on_each_pair's_order": {"agree": 31, "disagree": 0, "too_close_to_tell": 5}}, "r²SCAN+rVV10 against rev-vdW-DF2": {"on_each_member's_sign": {"agree": 8, "disagree": 0}, "on_each_pair's_order": {"agree": 33, "disagree": 0, "too_close_to_tell": 3}, "mean_difference": -0.0222, "mean_absolute_difference_as_percent_of_the_mean_size": 20.6, "mean_absolute_difference_in_changes_between_members_as_percent_of_their_mean_size": 23.1}, "optB88-vdW against rev-vdW-DF2": {"on_each_member's_sign": {"agree": 9, "disagree": 0}, "on_each_pair's_order": {"agree": 34, "disagree": 0, "too_close_to_tell": 2}, "mean_difference": -0.00556, "mean_absolute_difference_as_percent_of_the_mean_size": 5.1, "mean_absolute_difference_in_changes_between_members_as_percent_of_their_mean_size": 5.1}, "RPBE against rev-vdW-DF2": {"on_each_member's_sign": {"agree": 7, "disagree": 0, "too_close_to_tell": 2}, "on_each_pair's_order": {"agree": 32, "disagree": 0, "too_close_to_tell": 4}, "mean_difference": 0.0211, "mean_absolute_difference_as_percent_of_the_mean_size": 31.2, "mean_absolute_difference_in_changes_between_members_as_percent_of_their_mean_size": 31.1}}}, {"quantity": "the barrier, as the rise from the reactants to the highest of them, the top and the products, in eV", "methods_and_checks": ["Plane-wave PAW DFT. rev-vdW-DF2 made the structures and vibrations, from starts that learned potentials proposed, and r²SCAN+rVV10, optB88-vdW and RPBE are single points on those structures. optB88-vdW is close kin to rev-vdW-DF2, so their agreement shows little, and RPBE has no dispersion, so it binds large fragments too weakly. A star marks what is adsorbed. Each fragment is alone in its cell on a clean face, where a film that grows is crowded and rough. Energies are electronic, with no zero-point energy unless they say so. Against 15 barriers of small molecules on Ru, Rh, Ir and NiAl, derived from measurements (three are those of functionals that match molecular beams, one of them RPBE), the mean absolute error was 0.41 eV (46% of the mean size) in rev-vdW-DF2, 0.50 (55%) in r²SCAN+rVV10, 0.35 (39%) in optB88-vdW and 0.16 (18%) in RPBE. On average rev-vdW-DF2 put the 7 from the gas 0.56 eV (77%) too low, the 5 splittings on the surface 0.29 eV (31%) too low and the 3 recombinations 0.28 eV (22%) too high. In rev-vdW-DF2, 29 differences between them of over 0.2 eV (0.87 on average) were 58% off, and 86% had the right sign. So rev-vdW-DF2 missed our pass mark (0.2 eV and 25%, with differences under 50% off and 85% right in sign). RPBE met it. Trends between faces are barely tested. No measured case had a halogen, a precursor or a large ligand, or was on Mo or a silicide. In all 26 whole reactions that were checked against tabulated enthalpies (of metal halides, carbonyls and RuO₄), all four methods put the way from the gaseous precursor to the film too far uphill, by a mean 1.6 to 1.9 eV a molecule (47% to 57% of the mean size). Their spread doesn't show this error, and how it's shared among the steps is unknown."], "members": [{"member": "Mo(110)", "note": "The saddle's mode hardly changes the reacting Mo–O distance, so it's mainly another motion, such as a turn, a slide or an approach to the slab. On a rigid slab the saddle has no imaginary mode, so its lowest one is left out of the rates.", "rev-vdW-DF2": 0.34, "r²SCAN+rVV10": 0.33, "optB88-vdW": 0.32, "RPBE": 0.35}, {"member": "Mo(111)", "rev-vdW-DF2": 0.85, "r²SCAN+rVV10": 0.97, "optB88-vdW": 0.84, "RPBE": 0.69}, {"member": "Mo(321)", "note": "In DFT a rough band between a minimum of the reactants and one of the products showed no saddle above both, so the top is the highest minimum on it.", "rev-vdW-DF2": 0.56, "r²SCAN+rVV10": 0.55, "optB88-vdW": 0.55, "RPBE": 0.54}, {"member": "Mo₃Si(110)", "rev-vdW-DF2": 0.79, "r²SCAN+rVV10": 0.81, "optB88-vdW": 0.76, "RPBE": 0.67}, {"member": "Mo₅Si₃(110)", "note": "On the lowest proposed path DFT found no saddle, and its start relaxed straight to the products. ", "r²SCAN+rVV10": 0.52, "optB88-vdW": 0.41, "RPBE": 0.13}, {"member": "hexagonal MoSi₂(10-11)", "note": "On the lowest proposed path DFT found no saddle, and its start relaxed straight to the products. ", "r²SCAN+rVV10": 0.95, "optB88-vdW": 0.84, "RPBE": 0.97}, {"member": "tetragonal MoSi₂(110)", "note": "On the lowest proposed path DFT couldn't converge this step's saddle, so the barrier is only an estimate, which may be too high or too low.", "rev-vdW-DF2": 0.33, "r²SCAN+rVV10": 0.26, "optB88-vdW": 0.32, "RPBE": 0.43}, {"member": "tetragonal MoSi₂(112)", "note": "MoO2Br* moves distant atoms of the slab by up to 0.41 Å, so its energy may include a change of the face itself.", "r²SCAN+rVV10": 1.06, "optB88-vdW": 1.01, "RPBE": 1.12}, {"member": "β-Mo₂N(001)", "rev-vdW-DF2": 1.04, "r²SCAN+rVV10": 1.09, "optB88-vdW": 0.99, "RPBE": 1.01}]}]}